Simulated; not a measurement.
{"step": "H2O* → OH* + H*", "covered_by": "(EtCp)*, 3 in the cell, or 1.7 a nm²", "abbreviations": {"EtCp": "ethylcyclopentadienyl, C7H9"}, "face": "Rh(211)", "about": "Part of a network of reactions for the thermal atomic layer deposition of Rh on itself. The slab was cut from the crystal at rev-vdW-DF2's lattice (a = 3.811 Å), and is 8.4 Å thick, with its lowest 50% of atoms held. It has (111) terraces three atoms wide, between (100) steps. In rev-vdW-DF2's tests of this slab with Cl, CO and an adatom, a finer k-mesh than the energies' moved an energy of adsorption by up to 0.02 eV (1.3%), a wider cell (where the site was the same) by 0.006 eV (0.4%), and more held layers by 0.03 eV (1.7%), where the percentages are of those energies' mean size. The clean slab has no moment in rev-vdW-DF2, but r²SCAN+rVV10 has a magnetic state that is 2 meV an atom lower, which isn't used.", "method": "Plane-wave PAW DFT in our DFT code. rev-vdW-DF2 made the structures and vibrations, from starts that learned potentials proposed, and r²SCAN+rVV10, optB88-vdW and RPBE are single points on those structures. optB88-vdW is close kin to rev-vdW-DF2, so their agreement shows little. RPBE has no dispersion, so it binds large fragments too weakly, to the slab and to each other. A star marks what is adsorbed. Energies are electronic, with no zero-point energy unless they say so. PET-MAD ran with D3 dispersion. The slab is Rh120, with its lowest 60 atoms held, in a cell of 1.78 nm² by 25 Å, with a dipole correction. Its k-mesh is 2×2 shifted for structures and 2×2 shifted for energies, which are extrapolated from a Gaussian smearing of 0.2 eV. Each energy had a search for lower electronic states. rev-vdW-DF2's also tested for a magnet, and the other methods have spin only where it found one. In a bond or a structure the slab's atoms are marked (s) and the layer's (l), and z is from the slab's highest atom under the layer alone. Atoms count as bonded within 1.22 times the sum of their covalent radii plus 0.1 Å, and hollows of different stacking aren't told apart. Wavenumbers are with the slab held still, so by the reduced mass the stretch of a bond to one of its atoms is too low, by up to about half where that atom is much the lighter. The layer is held still too, so the stretch of a heavy atom's bond to one of its light atoms can be several times too low. The layer's copies are spectators, and whatever the equation names is added to them. Every structure has that same count, which stay whole on the slab but are arranged anew, and its energy is taken against the layer alone, as its own search arranged it, which needn't be the lowest way. What is added can squeeze the spectators into the rest of a small cell, which can cost more than on a wide face at this coverage. Only a metal atom that is added, bare or in a complex, may bond to spectators, and not if one of its ligands is their like. Any other bond to one counts as another species, and so as another step. Whether such a layer would form, or last at a process's temperature, isn't tested here. Each reactant and product is at its lowest found, in a cell of its own with the whole layer.", "the_layer_alone_in_rev-vdW-DF2": {"copies_by_their_bonds": {"C to 1 Rh (×5)": 3}}, "search": "The learned potential PET-MAD began 18 scans and 40 guesses with the bonds half made, tried tops in 64 further arrangements of the spectators, and refined the lowest. DFT tried 3 of its lowest paths, and a lower one may exist. Moves between sites, of the spectators too, are taken to be faster than the step.", "known_errors": ["Against 15 barriers of small molecules on Ru, Rh, Ir and NiAl, derived from measurements (three are those of functionals that match molecular beams, one of them RPBE), the mean absolute error was 0.41 eV (46% of the mean size) in rev-vdW-DF2, 0.50 (55%) in r²SCAN+rVV10, 0.35 (39%) in optB88-vdW and 0.16 (18%) in RPBE. On average rev-vdW-DF2 put the 7 from the gas 0.56 eV (77%) too low, the 5 splittings on the surface 0.29 eV (31%) too low and the 3 recombinations 0.28 eV (22%) too high. In rev-vdW-DF2, 29 differences between them of over 0.2 eV (0.87 on average) were 58% off, and 86% had the right sign. So rev-vdW-DF2 missed our pass mark (0.2 eV and 25%, with differences under 50% off and 85% right in sign). RPBE met it. Trends between faces are barely tested. No measured case had a halogen, a precursor or a large ligand, or was on Mo or a silicide.", "That check is of clean faces. Among spectators only two values were checked, water's binding among O on Ru and CO's barrier to burning among O on Rh (with 0.44 of a layer, against the measured 0.5), and the mean absolute error was 0.18 eV (20% of the mean size) in rev-vdW-DF2, 0.33 (37%) in r²SCAN+rVV10, 0.18 (21%) in optB88-vdW and 0.27 (30%) in RPBE. These are too few for a pass.", "A lower arrangement may exist. A fragment that is no step's reactant has seldom had such a start.", "Of 161 random states and tops on covered faces, a search twice as long from another seed found one lower by over 0.1 eV for 29 (18%), by 1.12 eV at most, and only a higher one for 25. It found one for 1 of the 2 that had none.", "In 14 random cases with no spin in the narrower cells, VASP's r²SCAN+rVV10 gave the saddles' heights over their two ends within 0.008 eV of this program's on average (1.0% of their mean size), and 0.04 eV at worst."], "outcome": "The top is a saddle that was converged on DFT's forces, with a negative curvature along its mode. DFT relaxations from its two sides gave the structures before and after it. Those could stop at 0.05 eV/Å, so either may be a shelf and no true minimum.", "top_above_the_reactants_eV": {"covered": {"rev-vdW-DF2": 0.71, "r²SCAN+rVV10": 0.71, "optB88-vdW": 0.77, "RPBE": 0.91, "range": "0.20 eV, 26% of their mean size (0.06 eV without RPBE)"}, "clean": {"rev-vdW-DF2": 0.64, "r²SCAN+rVV10": 0.65, "optB88-vdW": 0.69, "RPBE": 0.86}}, "top_above_the_free_molecule_eV": {"covered": {"rev-vdW-DF2": 0.11, "r²SCAN+rVV10": -0.02, "optB88-vdW": 0.15, "RPBE": 0.77, "range": "0.79 eV, 301% of their mean size (0.17 eV without RPBE)", "signs": "too near zero to tell"}, "clean": {"rev-vdW-DF2": -0.01, "r²SCAN+rVV10": -0.15, "optB88-vdW": 0.04, "RPBE": 0.63}}, "top_above_the_products_eV": {"covered": {"rev-vdW-DF2": 1.18, "r²SCAN+rVV10": 1.29, "optB88-vdW": 1.21, "RPBE": 1.28, "range": "0.11 eV, 9% of their mean size (0.11 eV without RPBE)"}, "clean": {"rev-vdW-DF2": 1.13, "r²SCAN+rVV10": 1.23, "optB88-vdW": 1.18, "RPBE": 1.26}}, "reaction_energy_eV": {"covered": {"rev-vdW-DF2": -0.47, "r²SCAN+rVV10": -0.58, "optB88-vdW": -0.44, "RPBE": -0.38, "range": "0.20 eV, 43% of their mean size (0.14 eV without RPBE)", "signs": "agree"}, "clean": {"rev-vdW-DF2": -0.49, "r²SCAN+rVV10": -0.58, "optB88-vdW": -0.49, "RPBE": -0.4}}, "rise_of_the_top_from_the_clean_face_eV": {"rev-vdW-DF2": 0.12, "r²SCAN+rVV10": 0.12, "optB88-vdW": 0.11, "RPBE": 0.13, "range": "0.02 eV, 17% of their mean size (0.01 eV without RPBE)", "signs": "agree"}, "rates": {"about": "By transition-state theory, at kT/h over the highest in free energy of the top and the two sides, with no tunnelling, diffusion or count of equivalent paths. Where two fragments meet, a constant is per site, and is to be multiplied by both coverages. The adsorbate's atoms vibrate harmonically on a rigid slab, with imaginary modes and those under 50 cm⁻¹ raised to that, which understates the entropy of what is loosely bound. They leave out the layer's own vibrations and the entropy of its arrangements.", "°C": [200, 300, 400], "forward": {"rev-vdW-DF2_zero_point_change_to_the_top_eV": -0.22, "rev-vdW-DF2_prefactor_over_the_top_at_300_°C_per_s": "1.5e+12", "log10_rate_constant_per_s": {"rev-vdW-DF2": [6.9, 7.9, 8.6], "r²SCAN+rVV10": [6.9, 7.9, 8.6], "optB88-vdW": [6.3, 7.4, 8.1], "RPBE": [4.8, 6.1, 7.1], "range": [2.1, 1.8, 1.5], "range_without_RPBE": [0.6, 0.5, 0.5]}}, "backward": {"rev-vdW-DF2_zero_point_change_to_the_top_eV": -0.12, "rev-vdW-DF2_prefactor_over_the_top_at_300_°C_per_s": "1.1e+13", "log10_rate_constant_per_s": {"rev-vdW-DF2": [1.7, 3.8, 5.2], "r²SCAN+rVV10": [0.5, 2.8, 4.4], "optB88-vdW": [1.4, 3.5, 5.0], "RPBE": [0.6, 2.8, 4.4], "range": [1.2, 1.0, 0.8], "range_without_RPBE": [1.2, 1.0, 0.8]}}, "from_the_gas": {"about": "Of an ideal gas that is trapped at every collision, and then either leaves or takes this step, on 15 sites a nm². It assumes a free way to where the path begins, which may be a ready hole in the layer, so the real chance may be orders of magnitude lower.", "collisions_per_site_and_s_at_10_Pa": [19000.0, 17000.0, 16000.0], "log10_chance_per_collision_if_the_way_in_is_free": {"rev-vdW-DF2": [-2.3, -2.3, -2.3], "r²SCAN+rVV10": [-1.0, -1.2, -1.3], "optB88-vdW": [-2.7, -2.7, -2.6], "RPBE": [-9.4, -8.1, -7.2], "range": [8.4, 6.9, 5.9], "range_without_RPBE": [1.7, 1.5, 1.3]}}}, "in_rev-vdW-DF2": {"apart": {"H2O*": "O to 1 Rh", "H*": "H to 2 Rh", "OH*": "O to 2 Rh"}, "along_the_path": {"before": {"eV_against_the_top_on_the_structures_mesh": -0.71, "parting_O1–H2_Å": 0.98, "bonded": "O to 1 Rh"}, "top": {"eV_against_the_top_on_the_structures_mesh": 0.0, "parting_O1–H2_Å": 1.36, "bonded": "O to 2 Rh"}, "after": {"eV_against_the_top_on_the_structures_mesh": -1.03, "parting_O1–H2_Å": 3.2, "bonded": "O to 2 Rh; H to 3 Rh"}}, "at_the_top": {"bonds_to_the_slab_Å": {"O1–Rh(s)": [2.21, 2.22]}, "own_bonds_Å": {"O1–H3": 0.98}, "bader_charge_e": -0.29, "bader_charges_e": {"O1": -1.05, "H2": 0.21, "H3": 0.54}, "work_function_eV": {"the_layer_alone": 3.95, "with_it": 3.83}, "wavenumbers_cm-1": "1274i 167 219 321 353 486 520 884 3552", "to_the_nearest_spectators_Å": ["O1–H(l) 3.42", "H3–H(l) 4.13", "O1–H(l) 4.63"], "structure_Å": "O1 0.00 0.00 1.00; H2 1.00 0.26 0.11; H3 0.20 0.08 1.96; Rh(s) -1.66 1.04 -0.02; Rh(s) -1.11 -1.63 -0.01; H(l) 2.58 -2.09 1.82; H(l) -1.40 3.84 2.61; H(l) 0.94 4.50 1.60"}}, "notes": ["Some of the clean face's values are from a cell of another width."], "doubts": ["The barrier to getting through the layer from the gas has no estimate here, and may be what limits this step."], "run_times": ["a search for a fragment's layers with the learned potential PET-MAD (280 atoms): 9,642 s on 16 vCPUs (AMD EPYC).", "anneals by molecular dynamics, and relaxations with a learned potential, and not DFT (168 atoms): 119 s on one shared H100.", "relaxations with a learned potential, and not DFT (168 atoms): 2 s on one shared H100.", "rev-vdW-DF2 relaxation of a slab in our DFT code, 5 runs (168 atoms): 383 to 603 s each on 16 vCPUs (AMD EPYC).", "rev-vdW-DF2 single point on a slab in our DFT code, with a search for lower electronic states, 4 runs (168 to 171 atoms): 90 to 1,309 s each on 16 vCPUs (AMD EPYC, Intel Xeon).", "a search for a fragment's poses with the learned potential PET-MAD (123 atoms): 554 s on 16 vCPUs (Intel Xeon).", "a search for a step's saddles with the learned potential PET-MAD, 2 runs (123 to 171 atoms): 2,036 to 2,306 s each on 16 vCPUs (AMD EPYC).", "a search for a fragment's poses among spectators with the learned potential PET-MAD (171 atoms): 872 s on 16 vCPUs (AMD EPYC).", "rev-vdW-DF2 search for a saddle and its ends in our DFT code, with the learned potential PET-MAD choosing the steps (171 atoms): 10,639 s on 16 vCPUs (Intel Xeon).", "r²SCAN+rVV10 single point on a slab in our DFT code, with a search for lower electronic states, 2 runs (168 to 171 atoms): 403 to 410 s each on 16 vCPUs (Intel Xeon).", "optB88-vdW single point on a slab in our DFT code, with a search for lower electronic states, 2 runs (168 to 171 atoms): 118 to 128 s each on 16 vCPUs (AMD EPYC, Intel Xeon).", "RPBE single point on a slab in our DFT code, with a search for lower electronic states, 2 runs (168 to 171 atoms): 163 to 186 s each on 16 vCPUs (Intel Xeon).", "rev-vdW-DF2 force constants of an adsorbate by finite differences in our DFT code (171 atoms): 813 s on 16 vCPUs (AMD EPYC)."]}